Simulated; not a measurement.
{"formula": "NaCuTe", "space_group": "P4/nmm", "property": "large polarons", "method": {"name": "r²SCAN, by Fröhlich's model and Feynman's solution of it, from the band masses, the Born charges and the vibrations at Γ", "program": "dft", "known_error": "In our tests on six simple semiconductors and halides, the electrons' coupling lay within 20% of the value that follows from measurements in five (listed by Devreese, arXiv:cond-mat/0004497) and was half of it in CuCl (whose measured phonon we took from memory), and holes, edges of d or f bands and compounds of Pb, Bi or Po weren't tested."}, "notes": ["Spin–orbit coupling is left out. Where an edge is made of the levels of Te, other than s levels, it can change that carrier's mass severalfold, and the other values change with the mass.", "Masses are in electron masses, at the polar phonons' energy from each band edge, and α is the Fröhlich coupling. The model leaves out short-range forces, which can trap a carrier whatever its α.", "The remaining notes are on the crystal's structure and ground state.", "A real form can lie above another if it is made at high pressure or temperature. DFT can also misrank two forms, as r²SCAN puts rutile above anatase, and hcp Co above bcc.", "r²SCAN puts Cu's and Ag's filled d levels too high, so such a compound's gap is typically 0.6 to 1.1 eV too narrow, and can close.", "With spin–orbit coupling a gap in r²SCAN is usually too narrow, so it needn't be nearer the real one than the gap without."], "caution": "Some of these results are doubtful; see the notes after them.", "structure": {"origin_choice": 2, "cell": {"a": 4.361, "c": 7.106}, "sites": [["Na", "2c", 0.25, 0.25, 0.3261], ["Cu", "2a", 0.75, 0.25, 0], ["Te", "2c", 0.25, 0.25, 0.7781]], "relaxed_in": "r²SCAN", "starting_structure": "a measured one from the Crystallography Open Database"}, "values": {"electron_frohlich_coupling": null, "electron_polaron_binding_meV": null, "electron_polaron_mass_m_e": null, "hole_frohlich_coupling": null, "hole_polaron_binding_meV": null, "hole_polaron_mass_m_e": null, "mean_longitudinal_polar_phonon_meV": null}, "ground_state": {"method": "r²SCAN", "program": "dft", "energy_above_hull_meV_per_atom": 34, "magnetic_order": "none"}, "notes_on_the_results": {"notes": ["A vibration at Γ is imaginary, at 27i cm⁻¹, so the crystal would distort. That vibration's kinetic energy is 61% Cu and 37% Te.", "ε∞ is 7.49. What follows is for the undistorted crystal, and leaves out any vibration that stays imaginary with the long wave's own field. By the others, 1/ε∞ − 1/ε₀, as a mean over directions, is 0.0544. The longitudinal polar modes that screen most lie between 13 and 23 meV. Of all this, only ε∞ counts as a value.", "Electrons, at Γ: the conductivity mass is 0.14, and α uses ⟨√m⟩² = 0.14. Summed over the polar modes, α is 0.53, and with a mean phonon of 20 meV the length √(ħ/2mω) is 36.7 Å. The polaron is bound by 10.8 meV, and its mass is 0.15. None of these numbers for the electrons counts as a value, since the crystal would distort.", "Holes, at Γ: the conductivity mass is 0.49, and α uses ⟨√m⟩² = 0.62, over 2 bands. Summed over the polar modes, α is 1.13, and with a mean phonon of 20 meV the length √(ħ/2mω) is 17.4 Å. The polaron is bound by 23.2 meV, and its mass is 0.61. With the band's anisotropy, the coupling is taken to add to the polaron's mass as α = 1.26 would in a round band. By direction and band, the masses run from about 0.14 to 3.4 or more, so one mass stands for them only roughly. None of these numbers for the holes counts as a value, since the crystal would distort.", "With so narrow a calculated gap, ε∞ and a light band's mass can be far off, and the polarons' values with them.", "The remaining notes are on the crystal's structure and ground state.", "Another structure of this formula, one built by analogy with a form of KCuTe, in space group P6_3/mmc, lies 16 meV per atom below the crystal."]}, "run_times": {"this_property": ["r²SCAN DFPT Γ-point phonons, permittivity and Born charges with their ground state (6 atoms, 150 k-points, 700-point k-mesh for the density and further k-points of its own for the field's response): 50 s on 16 vCPUs (Intel Xeon).", "r²SCAN single point with band energies (6 atoms, 64 k-points, bands at 49 k-points): 10 s on 4 vCPUs (AMD EPYC).", "Together these used 14 vCPU-minutes."]}}